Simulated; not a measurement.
{"formula": "Ca3ZrSi2O9", "space_group": "P2_1/c", "property": "relaxed structure and formation energy", "method": {"name": "r²SCAN", "program": "dft", "known_error": "On oxides and halides in our tests, it missed measured formation enthalpies by 0.07 eV per atom and volumes by 1% on average. Its competing phases and elements may have used any of our builds. Put on one zero, their energies agreed within 0.13 meV per atom in nine of ten, but about one magnetic run in fifty ended in another state."}, "notes": ["A learned potential took the relaxation's first steps, and DFT finished it. No distortion of lower symmetry was looked for, except any that an order of spins or orbitals brings, so the crystal may be unstable against one.", "The hull is built from a list of measured and predicted phases of these elements, in the same method. Most of those were relaxed by a learned potential and then loosely by DFT, which in a few left the potential's cell as it was.", "In our tests the cohesive energies of 22 transition metals missed by 0.4 eV per atom on average, and a compound carries its elements' errors in proportion.", "A label such as Ca1 counts that element's sites, in the structure's order.", "The formation energy is relative to fcc Ca, ω-Zr (lower in r²SCAN than its usual form), diamond Si and O₂ molecules.", "Our list of phases has no other structure of this formula, so none was compared.", "The gap in r²SCAN is typically 20 to 30% too narrow, by our tests."], "structure": {"cell": {"a": 7.374, "b": 10.181, "c": 10.425, "beta": 91.09}, "sites": [["Ca", "4e", 0.1183, 0.1721, 0.0883], ["Ca", "4e", 0.3646, 0.0788, 0.3871], ["Ca", "4e", 0.3732, 0.6955, 0.4003], ["Zr", "4e", 0.1228, 0.5643, 0.1149], ["Si", "4e", 0.1674, 0.6234, 0.6833], ["Si", "4e", 0.4017, 0.1352, 0.809], ["O", "4e", 0.0856, 0.0047, 0.2532], ["O", "4e", 0.095, 0.111, 0.511], ["O", "4e", 0.1063, 0.7363, 0.2436], ["O", "4e", 0.1418, 0.6191, 0.5308], ["O", "4e", 0.3061, 0.5002, 0.2631], ["O", "4e", 0.3425, 0.6083, 0.0154], ["O", "4e", 0.3557, 0.235, 0.2246], ["O", "4e", 0.3792, 0.1679, 0.9585], ["O", "4e", 0.3834, 0.6063, 0.7265]], "relaxed_in": "r²SCAN", "before_relaxation": {"source": "a measured one from the Crystallography Open Database", "space_group": "P2_1/c", "cell": {"a": 7.36, "b": 10.177, "c": 10.451, "beta": 90.87}, "sites": [["Ca", "4e", 0.1198, 0.1744, 0.0884], ["Ca", "4e", 0.3699, 0.0807, 0.3845], ["Ca", "4e", 0.3753, 0.693, 0.4006], ["Zr", "4e", 0.1245, 0.5629, 0.1148], ["Si", "4e", 0.166, 0.624, 0.6811], ["Si", "4e", 0.4, 0.135, 0.8074], ["O", "4e", 0.0825, 0.0033, 0.2541], ["O", "4e", 0.0976, 0.1113, 0.5056], ["O", "4e", 0.1069, 0.7366, 0.2432], ["O", "4e", 0.1391, 0.6206, 0.531], ["O", "4e", 0.3119, 0.501, 0.2603], ["O", "4e", 0.3404, 0.609, 0.0117], ["O", "4e", 0.3557, 0.2356, 0.2253], ["O", "4e", 0.3791, 0.1636, 0.9566], ["O", "4e", 0.3824, 0.6058, 0.7243]]}}, "values": {"formation_energy_eV_per_atom": -3.401, "energy_above_hull_meV_per_atom": 0, "cohesive_energy_eV_per_atom": 6.52, "band_gap_eV": 5.22, "gap_is_direct": false, "least_direct_gap_eV": 5.28, "density_g_per_cm3": 3.49, "volume_Å3_per_atom": 13.04, "magnetic_order": "none", "dimensions_of_bonding": 3, "is_polar": false, "nearest_neighbours_Å": {"Si–O": 1.6, "Zr–O": 1.99, "Ca–O": 2.32}, "neighbours": {"Ca1": "7 O (6 at 2.32 to 2.52 and 1 at 3.03 Å)", "Ca2": "8 O (7 at 2.32 to 2.69 and 1 at 3.02 Å) and 1 Si at 3.04 Å", "Ca3": "7 O at 2.34 to 2.71 Å", "Zr": "6 O at 1.99 to 2.21 Å [ZrO₆ octahedron, uneven bonds, angles 78 to 104°]", "Si1 and Si2": "4 O at 1.60 to 1.66 Å [SiO₄ tetrahedron, angles 99 to 117°]", "O1 and O3": "1 Si at 1.62 to 1.63 Å, 1 Zr at 2.17 to 2.21 Å (Si–O–Zr 116 to 142°) and 2 Ca at 2.44 to 2.58 Å", "O2": "2 Zr at 2.10 and 2.11 Å (101° apart) and 2 Ca at 2.36 and 2.41 Å", "O4": "1 Si at 1.60 Å and 3 Ca (1 at 2.33, 1 at 2.34 and 1 at 3.03 Å)", "O5": "1 Si at 1.62 Å, 1 Zr at 2.14 Å (Si–O–Zr 138°) and 2 Ca at 2.49 and 3.02 Å", "O6": "1 Zr at 1.99 Å and 3 Ca (2 at 2.34 and 1 at 2.39 Å)", "O7": "1 Si at 1.62 Å and 3 Ca (2 at 2.32 and 1 at 2.44 Å)", "O8": "1 Si at 1.61 Å and 3 Ca (1 at 2.34, 1 at 2.37 and 1 at 2.69 Å)", "O9": "2 Si at 1.66 Å (147° apart) and 2 Ca at 2.53 and 2.71 Å"}, "shortest_distances_of_other_pairs_Å": {"Si–Si": 3.18, "Zr–Zr": 3.25, "Zr–Si": 3.27, "Ca–Zr": 3.33, "Ca–Ca": 3.45}, "lowest_mixture_of_other_formulas": [{"formula": "Ca8Si5O18", "space_group": "Pbcn", "share_of_atoms": 0.689, "formation_energy_eV_per_atom": -3.312, "structure_is_from": "the Materials Project"}, {"formula": "ZrO2", "space_group": "P2_1/c", "share_of_atoms": 0.2, "formation_energy_eV_per_atom": -3.742, "structure_is_from": "the Materials Project"}, {"formula": "CaSiO3", "space_group": "P-1", "share_of_atoms": 0.111, "formation_energy_eV_per_atom": -3.277, "structure_is_from": "the Materials Project"}], "energy_above_that_mixture_meV_per_atom": -7}, "measured": ["Measured at an unlisted temperature: a = 7.360 Å, b = 10.177 Å, c = 10.451 Å and β = 90.87° (Journal of Solid State Chemistry, 1995; COD 9012205). The relaxed volume is the same. In the measured cell, the relaxed fractional coordinates put every atom within 0.06 Å of its measured place.", "Measured: density 3.48 g/cm³ (baghdadite, from X-ray cell).", "Measured: density 3.48 g/cm³ (baghdadite, single crystal, natural, about 11% Ti on Zr site, X-ray density).", "Measured: volume 13.05 Å³/atom (diffraction)."], "notes_on_the_results": {"notes": ["Through its 7 O, Ca1 shares edges with 5 Ca, 1 Zr and 1 Si, and corners with 1 Ca, 2 Zr and 4 Si. Through its 8 O, Ca2 shares edges with 6 Ca, 3 Zr and 3 Si. Through its 7 O, Ca3 shares edges with 5 Ca, 1 Zr and 2 Si, and corners with 1 Ca, 1 Zr and 3 Si. Through its 6 O, Zr shares edges with 5 Ca and 1 Zr, and corners with 3 Ca and 3 Si. Through its 4 O, Si1 shares edges with 3 Ca, and corners with 3 Ca, 2 Zr and 1 Si (Si–O–Si 147°). Through its 4 O, Si2 shares edges with 3 Ca, and corners with 4 Ca, 1 Zr and 1 Si (Si–O–Si 147°).", "The relaxed crystal is itself among the listed phases, one from the Materials Project, and the Materials Project or the COD lists a sample in its space group.", "No moments survive from a start with parallel spins.", "The band gap is indirect, from a point near k = (0.5, 0.26, 0) to Γ. The least direct gap lies at a point near k = (0.5, 0.33, 0). Here k is in the reciprocal axes of the conventional cell."]}, "run_times": {"relaxation_and_ground_state": ["The learned potential PET-MAD, first guess at the structure, which DFT may not use (60 atoms): 19 s on 4 vCPUs (AMD EPYC).", "r²SCAN single point, 2 runs (60 atoms): 29 s (12 k-points, spin-polarised) and 46 s (54 k-points) on 16 vCPUs.", "r²SCAN relaxation (60 atoms, 12 k-points, 6 steps): 25 s on 16 vCPUs (AMD EPYC).", "r²SCAN single point with band energies, 2 runs (60 atoms, 12 k-points): 14 s (bands at 15 k-points) and 47 s (bands at 60 k-points) on 16 vCPUs (AMD EPYC).", "Together these used 44 vCPU-minutes."]}}